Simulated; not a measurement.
{"formula": "BaAgAsS3", "space_group": "C2/m", "property": "band gap", "method": {"name": "HSE06, without phonons or spin–orbit coupling, but for the values that name the coupling", "program": "dft", "known_error": "In our tests on 80 compounds of Cu or Ag, HSE06 missed the measured gap by 0.35 eV on average, and was usually too narrow."}, "notes": ["HSE06's band edges were sought on its k-mesh, at points where the ground state's bands lie at or near their edges, and where its own levels pointed to a narrower gap. So a place that symmetry doesn't fix is usually taken from those bands, and is only rough.", "Coordinates of k are in the reciprocal axes of the conventional cell."], "values": {"band_gap_eV": 1.99, "gap_type": "indirect", "valence_top_at": "near k = (0, 0.37, 0)", "conduction_bottom_at": "zone-boundary point k = (1, 0, 0)", "least_direct_gap_eV": 2.07, "least_direct_gap_at": "zone-boundary point k = (1, 0, 0)", "band_gap_with_spin_orbit_eV": 1.99}, "structure": {"cell": {"a": 10.312, "b": 7.366, "c": 8.525, "beta": 112.69}, "sites": [["Ag", "4g", 0, 0.1975, 0], ["Ba", "4i", 0.2067, 0, 0.6695], ["As", "4i", 0.404, 0, 0.3109], ["S", "4i", 0.242, 0, 0.0547], ["S", "8j", 0.0412, 0.2549, 0.303]], "relaxed_in": "r²SCAN+rVV10", "starting_structure": "a calculated one from the Alexandria database"}, "ground_state": {"method": "r²SCAN+rVV10", "program": "dft", "energy_above_hull_meV_per_atom": 61, "band_gap_eV": 1.37, "magnetic_order": "none"}, "notes_on_the_results": {"notes": ["Spin–orbit coupling doesn't change the gap in r²SCAN on this structure, and so is taken not to change HSE06's."]}, "run_times": {"this_property": ["HSE06 single point with band energies (12 atoms, 75 k-points, bands at 8 k-points): 42 s on 16 vCPUs (AMD EPYC).", "r²SCAN single point, 2 runs (12 atoms): 11 s (36 k-points) and 23 s (144 k-points) on 4 vCPUs (AMD EPYC).", "r²SCAN single point with band energies (12 atoms, 36 k-points, bands at 78 k-points): 19 s on 16 vCPUs (Intel Xeon).", "r²SCAN single point with band energies, 2 runs (12 atoms, 36 k-points): 13 s (bands at 9 k-points) and 20 s (bands at 37 k-points) on 4 vCPUs (AMD EPYC).", "r²SCAN+SOC single point with band energies (12 atoms, 36 k-points, with a search for the band edges over many further k-points): 18 s on 16 vCPUs (AMD EPYC).", "Together these used 26 vCPU-minutes.", "Of these, the runs added for a study of the band edges with spin–orbit coupling (methods run: r²SCAN, r²SCAN+SOC) used 14 vCPU-minutes.", "A calculation may also rest on runs that weren't added for it."]}}